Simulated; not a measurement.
{"formula": "Cu2Sn", "space_group": "Fd-3m", "property": "electric field gradients and quadrupole couplings", "method": {"name": "r²SCAN", "program": "dft", "known_error": "In our tests on 74 crystals, 83 quadrupole couplings of various elements lay typically 10% from the measured ones, and within 25% four times in five, though small ones can be far off."}, "notes": ["The gradients are for atoms at rest. Vzz is the tensor's principal value of largest size. A coupling is the size of eQVzz/h, for the isotope's tabulated quadrupole moment Q (Stone, IAEA, INDC(NDS)-0833, 2021).", "Spin–orbit coupling is left out, which can move the gradients at and beside Sn. In our tests it moved some heavy elements' by next to nothing, and Bi's in Bi₂Se₃ by over half.", "The remaining notes are on the crystal's structure and ground state.", "r²SCAN puts grey tin, the reference for Sn, about 0.1 eV per atom too far below white tin, the metal (against the real difference in Mehl et al., arXiv:2010.07168). So a metal's formation energy can be about 0.1 eV too high for each Sn atom, as our fit to measured intermetallics also finds, with a wide scatter. That changes its energy above the hull only where elemental Sn is a competing phase."], "caution": "The crystal's structure or ground state is in some doubt; see the notes after the results.", "structure": {"origin_choice": 2, "cell": {"a": 7.168}, "sites": [["Cu", "16c", 0, 0, 0], ["Sn", "8b", 0.375, 0.375, 0.375]], "relaxed_in": "r²SCAN", "starting_structure": "a calculated one from the Open Quantum Materials Database"}, "values": {"sites": {"Cu": {"Vzz_1e21_V_per_m2": -6.03, "asymmetry": 0.0, "Vzz_axis": "along ⟨111⟩", "isotope": "63Cu", "quadrupole_coupling_size_MHz": 32.1, "highest_NQR_line_MHz": 16.0}, "Sn": {"Vzz_1e21_V_per_m2": 0.0}}}, "ground_state": {"method": "r²SCAN", "program": "dft", "energy_above_hull_meV_per_atom": 109, "magnetic_order": "none"}, "notes_on_the_results": {"notes": ["Among the atoms of Cu, Vzz lies along 4 different directions.", "By Löwdin's projections, Cu's d orbitals hold 9.77 electrons, and dxy + dx²−y² − (dxz + dyz)/2 − dz² is 0.00, with z along the axis of Vzz. These counts move charge from anions to cations, so they compare only between sites with like neighbours, and to about 0.03 electron. A positive imbalance makes Vzz more positive, but uneven p orbitals, which aren't counted, often outweigh it.", "The remaining notes are on the crystal's structure and ground state.", "Another structure of this formula, one from Alexandria in space group P4/nmm, lies 69 meV per atom below the crystal."]}, "run_times": {"this_property": ["r²SCAN single point with electric field gradients, 2 runs (6 atoms): 15 s (2,000 k-points) and 23 s (16×16×16 k-mesh) on 4 vCPUs (Intel Xeon).", "r²SCAN single point (6 atoms, 1,024 k-points): 13 s on 4 vCPUs (Intel Xeon).", "Together these used 3.4 vCPU-minutes."]}}